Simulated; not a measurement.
{"formula": "Li3Ba2NbN4", "space_group": "C2/c", "property": "phonon spectrum", "method": {"name": "harmonic phonons by finite displacements in r²SCAN", "program": "The DFT code for the forces and phonopy 4.13 for the interpolation, with our own scripts for the force constants and sums", "known_error": "In our tests of r²SCAN on insulators without moments, the highest optical frequency at Γ, without any longitudinal shift, was typically 1.3% from the measured one (91 crystals) and the entropy at 298 K 1.2% (62), with nine in ten within about 6 and 4%, but one soft polar mode was 30% too low."}, "notes": ["The force constants are from frozen waves at 6 distinct wavevectors, on a superlattice that is at least 11 Å across.", "The LO–TO splitting is from Born charges and ε∞ found by perturbation theory with r²SCAN.", "The optical frequencies at Γ are without the shift of the longitudinal modes.", "The sums over the modes are given whether or not the crystal survives to each temperature, and leave out anharmonicity and thermal expansion.", "An instability between the calculated wavevectors could be missed, as could a weak one to a uniform strain.", "The Debye temperature is that of a Debye spectrum with the same mean frequency, and can lie far from the usual one, which rests on the sound waves.", "The dispersion's lines are in the reciprocal axes of the conventional cell, and run from Γ up to the wave that doubles the primitive cell. A point with * is interpolated, which is least sure for the lowest branches, and can make a real mode imaginary. At ζ = 0 the longitudinal modes have their shift for that direction.", "Wavevectors q are in the reciprocal axes of the conventional cell.", "The remaining notes are on the crystal's structure and ground state.", "The gap in r²SCAN is typically 20 to 30% too narrow, by our tests."], "caution": "Some of these results are doubtful; see the notes after them.", "structure": {"cell": {"a": 11.245, "b": 5.653, "c": 11.049, "beta": 118.75}, "sites": [["Li", "4e", 0, 0.1145, 0.25], ["Li", "8f", 0.1777, 0.2077, 0.544], ["Ba", "8f", 0.1518, 0.2821, 0.1113], ["Nb", "4e", 0, 0.6357, 0.25], ["N", "8f", 0.0777, 0.1611, 0.6624], ["N", "8f", 0.1376, 0.4282, 0.3873]], "relaxed_in": "r²SCAN", "starting_structure": "a calculated one from the Materials Project"}, "values": {"has_imaginary_modes": null, "highest_frequency_cm-1": 820, "optical_frequencies_at_gamma_cm-1": [48, 55, 57, 74, 79, 84, 87, 94, 100, 101, 108, 124, 129, 131, 134, 152, 165, 167, 193, 211, 232, 246, 249, 251, 263, 293, 294, 311, 313, 315, 338, 347, 354, 358, 376, 389, 402, 405, 411, 440, 445, 451, 460, 492, 493, 501, 507, 533, 535, 636, 639, 653, 655, 667, 756, 811, 811], "highest_longitudinal_frequency_at_gamma_cm-1": 816, "frequencies_at_zone_boundary_cm-1": {"q = (1, 0, 0)": [11, 32, 55, 62, 79, 81, 82, 82, 86, 90, 97, 100, 100, 114, 119, 133, 152, 152, 167, 189, 191, 199, 210, 219, 229, 260, 261, 275, 289, 293, 296, 304, 309, 321, 332, 343, 361, 372, 389, 401, 406, 417, 441, 446, 457, 466, 494, 494, 505, 507, 530, 535, 644, 654, 666, 695, 706, 757, 812, 814], "q = (0, 0, 1/2)": [30, 30, 48, 48, 62, 62, 76, 76, 89, 89, 95, 95, 103, 103, 118, 118, 139, 139, 172, 172, 176, 176, 226, 226, 243, 243, 263, 263, 285, 285, 325, 325, 340, 340, 348, 348, 365, 365, 395, 395, 414, 414, 448, 448, 455, 455, 492, 492, 504, 504, 534, 534, 641, 641, 654, 654, 751, 751, 811, 811], "q = (1, 0, 1/2)": [40, 40, 55, 55, 74, 74, 84, 84, 89, 89, 96, 96, 103, 103, 123, 123, 163, 163, 173, 173, 188, 188, 222, 222, 243, 243, 273, 273, 302, 302, 304, 304, 321, 321, 325, 325, 348, 348, 399, 399, 418, 418, 447, 447, 453, 453, 494, 494, 506, 506, 533, 533, 648, 648, 683, 683, 735, 735, 812, 812], "q = (1/2, 1/2, 1/2)": [51, 64, 70, 72, 81, 83, 84, 88, 89, 94, 98, 100, 113, 122, 132, 156, 157, 162, 163, 174, 176, 189, 191, 221, 227, 244, 278, 285, 292, 293, 295, 306, 326, 327, 350, 367, 370, 382, 390, 413, 416, 416, 428, 429, 436, 465, 491, 493, 502, 513, 532, 537, 637, 644, 660, 672, 709, 739, 818, 818], "q = (1/2, 1/2, 0)": [60, 64, 65, 72, 80, 82, 86, 89, 92, 96, 103, 104, 108, 114, 143, 149, 159, 161, 168, 172, 176, 197, 200, 211, 212, 231, 280, 282, 289, 302, 313, 315, 322, 332, 340, 368, 371, 372, 402, 407, 414, 415, 418, 431, 452, 457, 491, 493, 501, 512, 532, 536, 630, 659, 660, 666, 714, 734, 817, 819]}, "dispersion_cm-1": {"(ζ, 0, 0)": {"ζ = 0": [0, 0, 0, 54, 55, 57, 74, 79, 84, 90, 94, 100, 101, 108, 124, 131, 134, 152, 165, 167, 168, 193, 211, 236, 248, 249, 251, 263, 293, 295, 311, 313, 336, 338, 347, 354, 358, 376, 394, 402, 405, 411, 445, 451, 452, 460, 492, 493, 501, 507, 533, 535, 639, 642, 653, 655, 750, 756, 811, 811], "ζ = 1/2*": [29, 36, 50, 56, 59, 75, 81, 84, 86, 86, 95, 101, 104, 104, 116, 126, 143, 162, 168, 170, 181, 191, 220, 230, 236, 247, 264, 266, 287, 288, 310, 320, 330, 337, 339, 346, 350, 361, 394, 400, 406, 420, 444, 446, 455, 458, 493, 493, 504, 506, 532, 534, 643, 646, 654, 680, 734, 753, 811, 813], "ζ = 1": [11, 32, 55, 62, 79, 81, 82, 82, 86, 90, 97, 100, 100, 114, 119, 133, 152, 152, 167, 189, 191, 199, 210, 219, 229, 260, 261, 275, 289, 293, 296, 304, 309, 321, 332, 343, 361, 372, 389, 401, 406, 417, 441, 446, 457, 466, 494, 494, 505, 507, 530, 535, 644, 654, 666, 695, 706, 757, 812, 814]}, "(0, ζ, 0)": {"ζ = 0": [0, 0, 0, 48, 55, 57, 74, 79, 84, 87, 94, 101, 108, 108, 129, 131, 134, 146, 152, 165, 167, 193, 211, 232, 246, 251, 263, 268, 293, 294, 313, 313, 315, 347, 354, 358, 372, 376, 389, 402, 411, 412, 440, 445, 451, 465, 492, 493, 501, 509, 533, 535, 636, 653, 655, 667, 742, 756, 811, 816], "ζ = 1/2*": [46, 59, 66, 78, 80, 83, 85, 87, 88, 96, 97, 108, 115, 116, 143, 151, 164, 166, 166, 172, 176, 182, 197, 207, 221, 227, 272, 284, 291, 300, 311, 316, 329, 334, 351, 364, 364, 379, 393, 411, 413, 414, 421, 438, 441, 456, 492, 493, 501, 512, 532, 538, 629, 655, 659, 670, 713, 737, 817, 819], "ζ = 1": [11, 32, 55, 62, 79, 81, 82, 82, 86, 90, 97, 100, 100, 114, 119, 133, 152, 152, 167, 189, 191, 199, 210, 219, 229, 260, 261, 275, 289, 293, 296, 304, 309, 321, 332, 343, 361, 372, 389, 401, 406, 417, 441, 446, 457, 466, 494, 494, 505, 507, 530, 535, 644, 654, 666, 695, 706, 757, 812, 814]}, "(0, 0, ζ)": {"ζ = 0": [0, 0, 0, 50, 55, 57, 74, 79, 84, 88, 94, 100, 101, 108, 124, 130, 131, 152, 165, 167, 174, 193, 211, 237, 248, 249, 251, 263, 293, 296, 311, 313, 334, 338, 347, 354, 358, 376, 391, 405, 411, 411, 445, 451, 452, 460, 492, 493, 503, 507, 533, 535, 639, 644, 653, 655, 746, 756, 811, 811], "ζ = 1/4*": [17, 24, 41, 45, 56, 63, 74, 79, 81, 89, 95, 98, 104, 107, 119, 126, 134, 146, 169, 170, 174, 187, 214, 237, 242, 246, 255, 265, 289, 290, 318, 321, 336, 340, 348, 351, 359, 373, 392, 400, 412, 413, 446, 449, 453, 458, 492, 492, 503, 506, 533, 535, 640, 643, 653, 655, 747, 754, 811, 811], "ζ = 1/2": [30, 30, 48, 48, 62, 62, 76, 76, 89, 89, 95, 95, 103, 103, 118, 118, 139, 139, 172, 172, 176, 176, 226, 226, 243, 243, 263, 263, 285, 285, 325, 325, 340, 340, 348, 348, 365, 365, 395, 395, 414, 414, 448, 448, 455, 455, 492, 492, 504, 504, 534, 534, 641, 641, 654, 654, 751, 751, 811, 811]}}, "density_of_states": {"bin_width_cm-1": 50, "percent_of_modes": [2, 17, 9, 9, 6, 7, 9, 6, 9, 6, 7, 0, 2, 4, 3, 1, 3]}, "mean_frequency_cm-1": 322, "mean_frequency_by_element_cm-1": {"Li": 389, "Ba": 94, "Nb": 268, "N": 400}, "debye_temperature_of_the_mean_frequency_K": 619, "widest_gap_cm-1": 89, "branch_groups": [{"branches": 38, "range_cm-1": [0, 382], "kinetic_energy_percent": {"N": 38, "Ba": 31, "Li": 18, "Nb": 13}}, {"branches": 8, "range_cm-1": [389, 472], "kinetic_energy_percent": {"Li": 67, "N": 29}}, {"branches": 2, "range_cm-1": [491, 494], "kinetic_energy_percent": {"Li": 90}}, {"branches": 2, "range_cm-1": [501, 513], "kinetic_energy_percent": {"Li": 83}}, {"branches": 2, "range_cm-1": [530, 539], "kinetic_energy_percent": {"Li": 97}}, {"branches": 6, "range_cm-1": [628, 757], "kinetic_energy_percent": {"N": 83, "Nb": 14}}, {"branches": 2, "range_cm-1": [811, 820], "kinetic_energy_percent": {"N": 96}}], "zero_point_energy_meV_per_atom": 60.0, "vibrational_free_energy_meV_per_atom": {"50 K": 60, "100 K": 57, "200 K": 45, "298 K": 24, "600 K": -76, "1000 K": -264}, "vibrational_entropy_J_per_K_mol_atoms": {"50 K": 2.6, "100 K": 7.4, "200 K": 16.3, "298 K": 23.6, "600 K": 38.8, "1000 K": 51.0}, "isochoric_heat_capacity_J_per_K_mol_atoms": {"50 K": 4.7, "100 K": 9.6, "200 K": 16.3, "298 K": 19.8, "600 K": 23.3, "1000 K": 24.3}, "isochoric_specific_heat_at_298_K_J_per_g_K": 0.445, "mean_on_site_force_constant_N_per_m": {"Li": 69, "Ba": 93, "Nb": 594, "N": 175}, "rms_displacement_along_one_axis_at_298_K_Å": null, "rms_displacement_along_one_axis_at_0_K_Å": null, "rms_displacement_by_axis_at_298_K_Å": null}, "ground_state": {"method": "r²SCAN", "program": "dft", "energy_above_hull_meV_per_atom": 4, "magnetic_order": "none"}, "notes_on_the_results": {"notes": ["The mode of 11 cm⁻¹ at the zone-boundary point q = (1, 0, 0) is within the calculation's noise of zero, and so might be imaginary.", "The zone's boundary is listed only where a wave doubles the cell. The softest mode there has 54% of its kinetic energy on Ba, 30% on N and 15% on Li.", "A mode at Γ or on the zone's boundary is too soft, beside the calculation's noise, to be sure of its frequency or that it's real, so the displacements are unsettled and may be far off, and the sums at 50 to 200 K are less sure than the rest."]}, "run_times": {"this_property": ["r²SCAN single point, 140 runs: from 11 s (20 atoms, 120 k-points) to 58 s (40 atoms, 60 k-points) on 16 vCPUs, summing to 72 min.", "r²SCAN DFPT permittivity and Born charges with their ground state (20 atoms, 64 k-points, further k-points of its own for the field's response): 16 s on 16 vCPUs (AMD EPYC).", "phonopy, phonon spectrum and thermal properties from given force constants (20 atoms): 9 s on 4 vCPUs (AMD EPYC).", "phonopy, phonon density of states from given force constants (20 atoms): 5 s on 4 vCPUs (AMD EPYC).", "phonopy, phonon dispersion from given force constants (20 atoms): 2 s on 4 vCPUs (AMD EPYC).", "Together these used 19 vCPU-hours."]}}